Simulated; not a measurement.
{"formula": "BiReO4", "space_group": "Cmcm", "property": "band gap", "method": {"name": "HSE06, without phonons or spin–orbit coupling, but for the values that name the coupling", "program": "dft", "known_error": "In our tests HSE06 closed several narrow gaps, of up to 0.3 eV, and an optical one of 0.75 eV. A zero can also be false where the real crystal has a lower symmetry."}, "notes": ["The calculation keeps the crystal's symmetry, so it could miss a gap that needs orbitals or charges to order, or atoms to pair."], "structure": {"cell": {"a": 3.834, "b": 15.003, "c": 5.543}, "sites": [["Bi", "4c", 0, 0.3107, 0.25], ["Re", "4c", 0, 0.0828, 0.25], ["O", "4a", 0, 0, 0], ["O", "4c", 0, 0.5893, 0.25], ["O", "8f", 0, 0.1869, 0.0177]], "relaxed_in": "r²SCAN", "starting_structure": "a measured one from the Crystallography Open Database"}, "values": {"band_gap_eV": 0.0, "band_gap_with_spin_orbit_eV": 0.0}, "ground_state": {"method": "r²SCAN", "program": "dft", "energy_above_hull_meV_per_atom": 3, "band_gap_eV": 0.0, "band_gap_with_spin_orbit_eV": 0.0, "magnetic_order": "none"}, "notes_on_the_results": {"notes": ["When HSE06 is made self-consistent with spin–orbit coupling, there is still no gap."]}, "run_times": {"this_property": ["HSE06 single point with band energies (12 atoms, 135 k-points, bands at 8 k-points): 2.2 min on 16 vCPUs (AMD EPYC).", "HSE06 single point (12 atoms, 135 k-points): 51 s on 16 vCPUs (AMD EPYC).", "r²SCAN+SOC single point with band energies (12 atoms, 162 k-points, with a search for the band edges over many further k-points): 14 s on 16 vCPUs (AMD EPYC).", "HSE06+SOC single point with band energies (12 atoms, 135 k-points, bands at 2 k-points): 7.9 min on 32 vCPUs (AMD EPYC).", "Together these used 5.1 vCPU-hours."]}}